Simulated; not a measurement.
{"material": "a (101) superlattice of rutile TiO₂ and SnO₂, with 2 and 1 planes of cations in turn, stress-free", "wanted": "its energy against competing phases", "series": ["a (hkl) superlattice of rutile TiO₂ and SnO₂, with 2 and 1 planes of cations in turn, stress-free: the layers' plane changes", "a (101) superlattice of rutile TiO₂ and SnO₂, stress-free: the number of planes of each changes", "a (101) superlattice of rutile TiO₂ and another oxide, with 2 and 1 planes of cations in turn, stress-free: that oxide changes"], "method": "Plane-wave PAW DFT in VASP 6.6.1 (a patched build, r10), at 0 K and without spin, in a neutral periodic cell, Ti₈Sn₄O₂₄. It has a cutoff of 600 eV, mostly the GW potentials, a correction for Pulay stress, and 18 k-points, moved a quarter of a step off Γ. The learned potential PET-MAD searched for distortions from 34 shaken starts, and PBEsol relaxed its lowest minimum. Each functional relaxed the atoms and the lattice itself, and went on downhill wherever a vibration at Γ was unstable, alone or with a strain, whose stiffness was taken from the learned potential. So only distortions with this cell's period were tried. Each other phase has its own search and relaxations, in a cell and on a k-mesh of its own. HSE06's energies are for the r²SCAN+rVV10 structures, as PBEsol's on a fine k-mesh plus the hybrid's change from it on a coarse one.", "definitions": "A formula unit is that of the undoped host, TiO₂, with its share of any added or missing atoms. Energies have no zero-point or thermal part, and no surfaces. A cell's framework is the bonds of the cations on Ti's sites, up to 1.3 times each one's mean length. The cell counts as its phase while it keeps most of the ideal framework's bonds, gains few others, and keeps roughly its shape, so it may be tilted, distorted, or rebuilt around a dopant. Coordinations are Hoppe's effective ones. Other compounds of these elements, which weren't tried, may lie lower.", "known_errors": ["Against measurements, where the first method is judged by marks that were set beforehand.", "The enthalpy from undoped rutile to anatase, brookite and α-PbO₂-type TiO₂, in r²SCAN+rVV10, PBEsol, the LDA and HSE06: 3 changes are off by 169%, 287%, 240% and 305% of their mean size (mark 50%); the sign is right in 0, 0, 0 and 0 of 3 (mark 100%). That misses.", "No superlattice has a check against measurements.", "No energy of splitting has a check against measurements.", "In four cases, finer k-meshes moved these energies by up to 1.5 meV per formula unit (6% of that difference), and HSE06's by up to 4 meV (1% of that one).", "The learned potential slightly favours polar forms. Of the first 135 cells that were searched again from another seed, two ended lower, by 1 and 4 meV per formula unit. "], "a_formula_unit_could_split_into": {"rutile TiO₂": 0.667, "rutile SnO₂": 0.333}, "its energy over the compounds into which it could split, in meV per formula unit": {"r²SCAN+rVV10": 68.1, "PBEsol": 68.7, "LDA": 79.8, "HSE06": 64.2, "methods_agree_on_the_sign": "yes"}, "each_phase_in_r²SCAN+rVV10": {"rutile": {"space_group": "P2_1/c", "a_b_c_A": [4.645, 4.654, 3.048], "volume_per_formula_unit_A3": 32.95, "mean_bond_A_and_coordination": {"Ti": [1.95, 5.6], "Sn": [2.048, 6.0]}, "framework's_bonds": {"ideal": 72, "lost": 0, "new": 0}, "largest_shift_from_an_ideal_site_A": 0.15, "HSE06_gap_eV": 3.85}, "rutile TiO₂": {"space_group": "P4_2/mnm", "a_b_c_A": [4.584, 4.584, 2.951], "volume_per_formula_unit_A3": 31.0, "mean_bond_A_and_coordination": {"Ti": [1.954, 6.0]}, "framework's_bonds": {"ideal": 48, "lost": 0, "new": 0}, "largest_shift_from_an_ideal_site_A": 0.0, "HSE06_gap_eV": 3.4}, "rutile SnO₂": {"space_group": "P4_2/mnm", "a_b_c_A": [4.747, 4.747, 3.201], "volume_per_formula_unit_A3": 36.07, "mean_bond_A_and_coordination": {"Sn": [2.061, 6.0]}, "framework's_bonds": {"ideal": 48, "lost": 0, "new": 0}, "largest_shift_from_an_ideal_site_A": 0.01, "HSE06_gap_eV": 2.91}}, "run_times": ["a search with the learned potential PET-MAD, 3 runs (24 to 36 atoms): 56 to 63 s each on 16 vCPUs (AMD EPYC, Intel Xeon).", "PBEsol relaxation in VASP, 2 runs (36 atoms): 326 to 591 s each on 32 vCPUs (AMD EPYC, Intel Xeon).", "PBEsol forces on displaced atoms in VASP, 4 runs (36 atoms): 1,817 to 2,750 s each on 32 vCPUs (AMD EPYC).", "r²SCAN+rVV10 relaxation in VASP, 2 runs (36 atoms): 1,289 to 2,310 s each on 32 vCPUs (AMD EPYC).", "PBEsol permittivity and Born charges by perturbation theory in VASP, 2 runs (36 atoms): 3,948 to 4,360 s each on 32 vCPUs (AMD EPYC).", "r²SCAN+rVV10 forces on displaced atoms in VASP, 4 runs (36 atoms): 1,258 to 1,992 s each on 32 vCPUs (AMD EPYC).", "r²SCAN+rVV10 relaxation under constant forces in VASP (36 atoms): 1,975 s on 32 vCPUs (AMD EPYC).", "r²SCAN+rVV10 levels on a fine mesh in VASP (36 atoms): 452 s on 32 vCPUs (Intel Xeon).", "PBEsol relaxation under constant forces in VASP (36 atoms): 714 s on 32 vCPUs (AMD EPYC).", "PBEsol levels on a fine mesh in VASP, 2 runs (36 atoms): 386 to 403 s each on 32 vCPUs (AMD EPYC).", "LDA relaxation in VASP (36 atoms): 787 s on 32 vCPUs (AMD EPYC).", "LDA forces on displaced atoms in VASP, 3 runs (36 atoms): 630 to 2,387 s each on 32 vCPUs (AMD EPYC).", "LDA permittivity and Born charges by perturbation theory in VASP (36 atoms): 7,122 s on 32 vCPUs (Intel Xeon).", "LDA relaxation under constant forces in VASP (36 atoms): 596 s on 32 vCPUs (AMD EPYC).", "LDA levels on a fine mesh in VASP (36 atoms): 193 s on 32 vCPUs (Intel Xeon).", "HSE06 single point in VASP, 3 runs (24 to 36 atoms): 648 to 986 s each on 32 vCPUs (AMD EPYC, Intel Xeon).", "dielectric-dependent hybrid single point in VASP (36 atoms): 766 s on 32 vCPUs (AMD EPYC).", "PBEsol relaxation in VASP, 6 runs (24 atoms): 154 to 585 s each on 16 vCPUs (AMD EPYC, Intel Xeon).", "PBEsol forces on displaced atoms in VASP, 9 runs (24 atoms): 512 to 931 s each on 16 vCPUs (AMD EPYC, Intel Xeon).", "r²SCAN+rVV10 relaxation in VASP, 3 runs (24 atoms): 811 to 1,492 s each on 16 vCPUs (AMD EPYC).", "PBEsol permittivity and Born charges by perturbation theory in VASP, 2 runs (24 atoms): 1,226 to 1,533 s each on 16 vCPUs (AMD EPYC).", "r²SCAN+rVV10 forces on displaced atoms in VASP, 4 runs (24 atoms): 730 to 854 s each on 16 vCPUs (Intel Xeon).", "LDA relaxation in VASP, 2 runs (24 atoms): 320 to 877 s each on 16 vCPUs (AMD EPYC).", "LDA forces on displaced atoms in VASP, 2 runs (24 atoms): 286 to 532 s each on 16 vCPUs (AMD EPYC, Intel Xeon).", "PBEsol levels on a fine mesh in VASP, 2 runs (24 atoms): 229 to 295 s each on 16 vCPUs (AMD EPYC, Intel Xeon)."]}